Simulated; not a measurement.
{"material": "Mo(110) on BN(0001) (layered boron nitride structure)", "family": "metal films on covalent crystals", "design": {"metal": "Mo(110)", "substrate": "hBN(0001)"}, "interface": "Mo(110) on BN(0001) (layered boron nitride structure)", "metal_structure": "bcc", "model": "A clean film on a clean face, at 0 K. It is strained to a common cell with at least six of its atoms to a layer, and never to a smaller one or a multiple of that, even where the two lattices match, so it usually meets the face at many different sites. The work of adhesion is the work to part them, or twice the metal's surface energy if that is less. The contact angle follows from it by the Young–Dupré equation.", "method": "r²SCAN+rVV10 with PAW at 450 eV, in the DFT code. The learned potential PET-MAD searched for the face's reconstruction and the film's placing, and DFT relaxed the lowest that it found, with the ceramic's lower half held and the film's outer layers rigid. There is no dipole correction. Each material's crystal and surface energy, and an insulator's band edges, were calculated once beforehand, and aren't among this design's timed runs.", "check_against_measurements": {"summary": "This method failed its check. The work of adhesion was compared with published wetting, mostly read at second hand. Nearly all is of liquid drops, whose works were divided by 0.78, the median ratio of the liquids' measured tensions to the calculated surface energies. On 27 pairs, changes were 0.65 J/m² off, where 0.45 was allowed and predicting none gives 0.61, and the values were 0.7 J/m² too high on average, perhaps because the measured faces were oxidised. Changes of metal on one crystal were 0.44 off, against 0.70, and changes of crystal 0.92, against 0.36. The angle was not scored, and the height and the barrier are unchecked. Only six of the listed crystals were compared, and no film of Sb, Bi or a compound.", "properties": {}}, "work_of_adhesion_J_per_m2": 1.09, "work_to_part_J_per_m2": 1.09, "work_to_part_before_sides_relax_J_per_m2": 1.72, "work_to_part_by_PET_MAD_J_per_m2": 0.6, "given_back_as_sides_relax_J_per_m2": {"film": 0.06, "ceramic": 0.57}, "contact_angle_degrees": 132, "metal_surface_energy_J_per_m2": 3.37, "ceramic_surface_energy_mean_of_both_faces_J_per_m2": 0.2, "first_layer_above_highest_ceramic_atom_angstrom": 2.01, "first_layer_to_nearest_ceramic_atom": {"Mo–B": {"least_angstrom": 2.52, "mean_angstrom": 2.73, "film_atoms": 7, "film_atoms_near_the_least": 4, "near_means_within_angstrom": 0.35}, "Mo–N": {"least_angstrom": 2.22, "mean_angstrom": 2.45, "film_atoms": 7, "film_atoms_near_the_least": 6, "near_means_within_angstrom": 0.35}}, "in_the_top_angstrom_of_a_cell_of_the_bare_face": "1 N and 1 B", "area_angstrom2": 48.7, "film_principal_strains": [0.0227, -0.0258], "angle_as_laid_between_film_shortest_in_plane_bond_and_face_shortest_repeat_degrees": 6.6, "k_mesh": [6, 2, 1], "electron_barrier_with_HSE06_edges_eV": 2.82, "ceramic_HSE06_gap_on_its_mesh_eV": 5.73, "barrier_range_over_the_middle_atoms_eV": 0.16, "barrier_definition": "The bulk's HSE06 conduction edge, lined up on the electrostatic potential at the slab's middle atoms, less the slab's r²SCAN+rVV10 Fermi level. The range is the span of those atoms' line-ups. That span is between single sites of a thin, relaxed slab, and isn't the mean's error. In 173 test designs the innermost atoms alone moved the mean by at most about 0.25 eV.", "bulk_HSE06_and_r2SCAN_edges_seconds_on_16_CPUs": 17, "structure_relaxed_by_PET_MAD": {"cell_angstrom": [[-0.0, 4.331, 0.0], [-11.252, -2.166, 0.0], [0.0, 0.0, 30.698]], "elements": ["B", "B", "B", "B", "B", "B", "B", "B", "B", "N", "N", "N", "N", "N", "N", "N", "N", "N", "B", "B", "B", "B", "B", "B", "B", "B", "B", "N", "N", "N", "N", "N", "N", "N", "N", "N", "B", "B", "B", "B", "B", "B", "B", "B", "B", "N", "N", "N", "N", "N", "N", "N", "N", "N", "B", "B", "B", "B", "B", "B", "B", "B", "B", "N", "N", "N", "N", "N", "N", "N", "N", "N", "Mo", "Mo", "Mo", "Mo", "Mo", "Mo", "Mo", "Mo", "Mo", "Mo", "Mo", "Mo", "Mo", "Mo", "Mo", "Mo", "Mo", "Mo", "Mo", "Mo", "Mo", "Mo", "Mo", "Mo", "Mo", "Mo", "Mo", "Mo"], "positions_angstrom": [[-8.742, 0.726, 5.502], [-6.241, 0.726, 5.502], [-7.491, -1.439, 5.502], [-3.741, 0.726, 5.502], [-4.991, 2.892, 5.502], [-1.24, 0.726, 5.502], [-2.49, 2.892, 5.502], [-9.992, -1.439, 5.502], [-11.242, 0.726, 5.502], [-9.992, 1.448, 5.5], [-7.491, 1.448, 5.5], [-8.742, -0.718, 5.5], [-4.991, 1.448, 5.5], [-6.241, -0.718, 5.5], [-2.49, 1.448, 5.5], [-3.741, -0.718, 5.5], [-11.242, -0.718, 5.5], [-1.24, 3.614, 5.5], [-10.002, 1.444, 8.813], [-7.502, 1.444, 8.813], [-8.752, -0.722, 8.813], [-5.001, 1.444, 8.813], [-6.251, -0.722, 8.813], [-2.5, 1.444, 8.813], [-3.751, -0.722, 8.813], [0.0, 1.444, 8.813], [-1.25, 3.609, 8.813], [-8.752, 0.722, 8.813], [-6.251, 0.722, 8.813], [-7.502, -1.444, 8.813], [-3.751, 0.722, 8.813], [-5.001, 2.887, 8.813], [-1.25, 0.722, 8.813], [-2.5, 2.887, 8.813], [-10.002, -1.444, 8.813], [0.0, 2.887, 8.813], [-8.766, 0.817, 12.464], [-6.266, 0.817, 12.359], [-7.516, -1.348, 12.423], [-3.766, 0.818, 12.286], [-5.017, 2.982, 12.306], [-1.265, 0.817, 12.359], [-2.515, 2.983, 12.308], [-10.018, -1.348, 12.464], [-0.016, 2.983, 12.423], [-10.018, 1.539, 12.47], [-7.516, 1.539, 12.429], [-8.767, -0.626, 12.47], [-5.018, 1.539, 12.296], [-6.267, -0.627, 12.356], [-2.515, 1.539, 12.296], [-3.766, -0.626, 12.28], [-0.016, 1.539, 12.427], [-1.265, 3.704, 12.357], [-10.074, 1.65, 16.539], [-7.471, 1.646, 16.459], [-8.776, -0.516, 16.538], [-5.024, 1.662, 15.685], [-6.227, -0.519, 16.064], [-2.576, 1.662, 15.69], [-3.8, 3.827, 15.494], [-0.126, 1.648, 16.46], [-1.372, 3.812, 16.07], [-8.773, 0.94, 16.369], [-6.206, 0.934, 16.111], [-7.481, 3.105, 16.297], [-3.799, 0.937, 15.419], [-5.046, 3.1, 15.599], [-1.393, 0.935, 16.115], [-2.554, 3.101, 15.605], [-10.076, -1.225, 16.367], [-0.116, 3.106, 16.295], [-11.769, 0.945, 18.538], [-13.352, 3.107, 18.457], [-15.048, 0.939, 18.579], [-16.748, 3.107, 18.455], [-18.33, 0.944, 18.537], [-19.902, 3.12, 18.598], [-10.198, 3.12, 18.597], [-10.247, 0.948, 20.764], [-11.888, 3.112, 20.717], [-13.477, 0.945, 20.689], [-15.05, 3.11, 20.698], [-16.622, 0.946, 20.688], [-18.212, 3.112, 20.716], [-19.854, 0.948, 20.764], [-11.835, 0.949, 22.975], [-13.442, 3.114, 22.975], [-15.05, 0.949, 22.975], [-16.657, 3.114, 22.975], [-18.265, 0.949, 22.975], [-19.872, 3.114, 22.975], [-10.228, 3.114, 22.975], [-10.228, 0.949, 25.198], [-11.835, 3.114, 25.198], [-13.442, 0.949, 25.198], [-15.05, 3.114, 25.198], [-16.657, 0.949, 25.198], [-18.265, 3.114, 25.198], [-19.872, 0.949, 25.198]]}, "structure_relaxed_by_DFT": {"cell_angstrom": [[-0.0, 4.331, 0.0], [-11.252, -2.166, 0.0], [0.0, 0.0, 30.698]], "elements": ["B", "B", "B", "B", "B", "B", "B", "B", "B", "N", "N", "N", "N", "N", "N", "N", "N", "N", "B", "B", "B", "B", "B", "B", "B", "B", "B", "N", "N", "N", "N", "N", "N", "N", "N", "N", "B", "B", "B", "B", "B", "B", "B", "B", "B", "N", "N", "N", "N", "N", "N", "N", "N", "N", "B", "B", "B", "B", "B", "B", "B", "B", "B", "N", "N", "N", "N", "N", "N", "N", "N", "N", "Mo", "Mo", "Mo", "Mo", "Mo", "Mo", "Mo", "Mo", "Mo", "Mo", "Mo", "Mo", "Mo", "Mo", "Mo", "Mo", "Mo", "Mo", "Mo", "Mo", "Mo", "Mo", "Mo", "Mo", "Mo", "Mo", "Mo", "Mo"], "positions_angstrom": [[-8.742, 0.726, 5.502], [-6.241, 0.726, 5.502], [-7.491, -1.439, 5.502], [-3.741, 0.726, 5.502], [-4.991, 2.892, 5.502], [-1.24, 0.726, 5.502], [-2.49, 2.892, 5.502], [-9.992, -1.439, 5.502], [-11.242, 0.726, 5.502], [-9.992, 1.448, 5.5], [-7.491, 1.448, 5.5], [-8.742, -0.718, 5.5], [-4.991, 1.448, 5.5], [-6.241, -0.718, 5.5], [-2.49, 1.448, 5.5], [-3.741, -0.718, 5.5], [-11.242, -0.718, 5.5], [-1.24, 3.614, 5.5], [-10.002, 1.444, 8.813], [-7.502, 1.444, 8.813], [-8.752, -0.722, 8.813], [-5.001, 1.444, 8.813], [-6.251, -0.722, 8.813], [-2.5, 1.444, 8.813], [-3.751, -0.722, 8.813], [0.0, 1.444, 8.813], [-1.25, 3.609, 8.813], [-8.752, 0.722, 8.813], [-6.251, 0.722, 8.813], [-7.502, -1.444, 8.813], [-3.751, 0.722, 8.813], [-5.001, 2.887, 8.813], [-1.25, 0.722, 8.813], [-2.5, 2.887, 8.813], [-10.002, -1.444, 8.813], [0.0, 2.887, 8.813], [-8.771, 0.828, 12.259], [-6.272, 0.828, 12.157], [-7.521, -1.338, 12.219], [-3.771, 0.828, 12.094], [-5.022, 2.993, 12.109], [-1.27, 0.828, 12.162], [-2.519, 2.993, 12.114], [-10.022, -1.338, 12.26], [-0.02, 2.993, 12.223], [-10.022, 1.549, 12.267], [-7.521, 1.549, 12.228], [-8.771, -0.616, 12.266], [-5.023, 1.549, 12.1], [-6.272, -0.616, 12.158], [-2.519, 1.549, 12.106], [-3.771, -0.617, 12.09], [-0.02, 1.549, 12.232], [-1.269, 3.715, 12.164], [-10.072, 1.625, 16.203], [-7.463, 1.625, 16.11], [-8.768, -0.541, 16.203], [-5.014, 1.634, 15.345], [-6.216, -0.54, 15.738], [-2.574, 1.633, 15.343], [-3.794, 3.799, 15.155], [-0.125, 1.624, 16.108], [-1.372, 3.791, 15.736], [-8.768, 0.917, 16.058], [-6.202, 0.914, 15.766], [-7.474, 3.086, 15.974], [-3.794, 0.904, 15.077], [-5.036, 3.072, 15.28], [-1.385, 0.913, 15.764], [-2.552, 3.071, 15.28], [-10.072, -1.248, 16.058], [-0.114, 3.085, 15.974], [-11.768, 0.889, 18.215], [-13.357, 3.051, 18.153], [-15.044, 0.89, 18.219], [-16.731, 3.05, 18.153], [-18.32, 0.887, 18.214], [-19.892, 3.054, 18.275], [-10.197, 3.056, 18.275], [-10.237, 0.918, 20.454], [-11.859, 3.082, 20.412], [-13.467, 0.912, 20.374], [-15.044, 3.076, 20.383], [-16.62, 0.912, 20.374], [-18.228, 3.081, 20.412], [-19.85, 0.917, 20.455], [-11.827, 0.92, 22.649], [-13.435, 3.085, 22.649], [-15.042, 0.92, 22.649], [-16.65, 3.085, 22.649], [-18.257, 0.92, 22.649], [-19.865, 3.085, 22.649], [-10.22, 3.085, 22.649], [-10.22, 0.92, 24.872], [-11.827, 3.085, 24.872], [-13.435, 0.92, 24.872], [-15.042, 3.085, 24.872], [-16.65, 0.92, 24.872], [-18.257, 3.085, 24.872], [-19.865, 0.92, 24.872]]}, "notes_on_the_results": {"warnings": ["The ceramic's top, from which the height is taken, is at its highest B, and 0.81 Å above the bare face's. Of the atoms in its outer 1 Å, 6 of 9 B have risen by 0.35 to 0.82 Å, 6 of 9 N have risen by 0.37 to 0.67 Å, 1 of 9 B has sunk by 0.23 Å and 3 of 9 N have sunk by 0.11 to 0.31 Å. The rest have kept their heights within 0.1 Å.", "The ceramic itself would cleave for less than the work of adhesion, at 0.40 J/m²."]}, "run_times": ["search of a film's placings with PET-MAD (100 atoms): 76 s on 16 vCPUs (AMD EPYC).", "r²SCAN+rVV10 relaxation of a slab, 5 runs (28 to 100 atoms): 15 to 567 s each on 16 vCPUs (AMD EPYC, Intel Xeon).", "r²SCAN+rVV10 levels of a slab (100 atoms): 45 s on 16 vCPUs (AMD EPYC)."]}